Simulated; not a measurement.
{"defect": "N in place of O", "place": "7.1 Å from the electrode's outer plane at interface 1, in the monoclinic HfO₂", "stack": "monoclinic HfO₂(010) between Mo(110) electrodes", "series": ["N in place of O, in a stack of monoclinic HfO₂(010) between Mo(110) electrodes, by its depth"], "model": "The clean cell has 243 atoms and an area of 107 Å², with sides of 10.6 and 10.2 Å. It repeats the electrode and the oxide with no vacuum, so it's a shorted capacitor with two interfaces, whose outer planes of metal are 21.0 Å apart. The electrode is 5 atomic planes of bcc Mo(110). It's strained by +2.5% and −1.0% in the plane, to fit the oxide, which has r²SCAN's lattice. The oxide has its exact formula, with no further oxygen for the electrode. From interface 1 to 2, its planes of 8 cations have 8, 16, 16, 16, 16, 16, 16 and 8 O atoms before, between and after them. The learned potential PET-MAD annealed its faces from 2200 K, with springs that kept the electrode whole and the layers from mixing. r²SCAN took the lowest of 3 such stacks, tried 14 local disturbances on it (none of the last round lowered it by over 0.06 eV), and relaxed its atoms and period. It is one model, and a real interface has many structures.", "method": "Plane-wave PAW DFT, with waves that fade out about a cutoff of 510 eV and end at 561, a shifted 2×2×1 k-mesh and 0.2 eV of Gaussian smearing, extrapolated to none. The meta-GGA r²SCAN and the screened hybrid HSE06 each relaxed all the atoms, and the meta-GGA LAK is a single point on r²SCAN's structures. Each functional's last run had a search for lower electronic states, and a free spin unless a note says otherwise. A hybrid gives the oxide the widest gap of these, and is the least suited to the metal. The learned potential PET-MAD relaxed 13 starts at this site. r²SCAN relaxed 1 of the resulting forms, and then the lowest with its ions moved as for a higher and a lower charge. HSE06 began from r²SCAN's lowest, from any near rival of another charge, and with those moves if a level lay near the Fermi level. Before r²SCAN's lowest form was chosen, another learned potential relaxed 64 distortions of the best so far, which gave no new form to try. The lattice is the clean stack's. Every formation energy includes r²SCAN's step to a 4×4×1 mesh, which is +0.02 eV. The oxide's band edges are its bulk's in the same functional, lined up by the potential at its inner atoms. The cell is neutral, so any charge on the defect comes from the electrodes, whose Fermi level sets it. Every value is for this cell's 9.4 × 10¹³ defects per cm², with no correction to a lone defect. Inside the oxide that density favours smaller charges, lowers a positive defect's levels and raises a negative one's. No value has vibrations or temperature.", "known_errors": "Against 10 measured barriers for electrons, in stacks with stoichiometric interfaces, HSE06 was 1.34 eV off on average (42% of their size), mostly too low. That failed our check, as it did no better between like cases than predicting no change. Against 8 measured barriers for electrons, in stacks with oxidised interfaces, HSE06 was 0.80 eV off on average (25% of their size), mostly too low. That failed our check, as it did no better between like cases than predicting no change. A defect's shift of the barrier had the measured sign in 9 of 9 cases in HSE06, as a median over sites, though 7 of those medians were under 0.1 eV. No formation energy or size of a shift was checked. Where this model's barriers differ from a real gate's, a defect inside the oxide can take another charge there, and its energy differs by about its charge times that. In r²SCAN, doubling the cell's area (at one k-point) lowered the formation energies of charged defects inside the oxide by 0.07 to 0.21 eV in HfO₂ (four cases, averaging 3.5% of their mean size) and by 0.4 to 0.5 eV in SiO₂ (three, 23%). It moved two in amorphous Al₂O₃ by −0.1 and +0.7 eV, the second of which had rebuilt the small cell's glass, and two at an interface by up to 0.06 eV. A harder search, from other random starts, agreed within 0.02 eV in 22 of 23 sampled cases, and lowered one O vacancy in a glass by 1.4 eV (23%). Both used only PET-MAD. Further starts from another learned potential lowered 5 of 50 cases by over 0.1 eV, by a median of 0.4 eV (19%) and up to 4.8, and the method says whether this case had those. No search annealed, so a lower form can still be missed, above all in a glass.", "conventions": "A formation energy exchanges atoms with N₂ molecules and O₂ molecules. Edges and peaks count from the Fermi level, and the near atoms' places from the defect, with z rising through the oxide from interface 1 to 2. The barrier runs from the Fermi level to the oxide's conduction edge, and HSE06's is for its own relaxed stack. The bands' shift fades towards a far electrode because the two are shorted. A peak is one in the density of Kohn–Sham states on the oxide's atoms near the defect, between −5 and +2.8 eV, and isn't a charge transition level. An orbital of both spins that lay wholly on those atoms would count as two states. The defect's charge state counts from the clean site, and is inferred from the count of electrons, the spin and the electrode's gain of Bader electrons, where those agree. Other charge states are given if they were found within 0.7 eV in r²SCAN, or 0.35 in HSE06. The electrode's gain is a tenth to four fifths of the charge, since the oxide's polarisation offsets part of it, and its outer layer can take part.", "the_site_in_the_clean_stack_in_r²SCAN": [{"atom": "O131", "bonds_angstrom": ["Hf 2.02", "Hf 2.06", "Hf 2.16"], "bader_charge": -1.34}], "formation_energy_eV": {"HSE06": 3.52, "LAK": 3.62, "r²SCAN": 3.48}, "inferred_charge_state": {"HSE06": "−1", "LAK": "−1", "r²SCAN": "−1"}, "electron_barrier_of_the_clean_interface_eV": {"HSE06": 1.46, "LAK": 1.26, "r²SCAN": 1.12}, "agreement_of_the_functionals": {"formation_energy": "the same sign in all, with a spread of 0.14 eV, or 4% of its mean size"}, "relaxed_structure": {"HSE06": {"bonds_angstrom": {"N244": {"Hf115": 1.97, "Hf139": 2.01, "Hf135": 2.09}}, "largest_move_of_a_host_atom_angstrom": {"within 5 Å": 0.1, "beyond": 0.07}, "near_atoms_angstrom": {"N244": [0.0, 0.0, 0.0], "Hf115": [-0.8, 0.98, -1.51], "Hf139": [0.05, -1.73, 1.04], "Hf135": [1.75, 0.98, 0.61], "O121": [0.61, 2.47, -0.55], "O143": [1.85, -0.75, 1.71], "O119": [2.69, 0.0, -0.91], "O155": [-0.82, -0.77, 2.64], "O118": [-2.72, 0.05, -0.99], "O107": [-1.0, -0.71, -2.65], "O151": [0.44, 1.9, 2.2], "O127": [-1.3, -2.65, -0.41], "O123": [1.39, -2.66, -0.5], "O125": [-2.05, 2.4, -0.46], "Hf137": [-0.76, 3.26, 1.04], "O147": [-2.2, 1.88, 2.1], "Hf134": [-3.48, 1.0, 0.64]}}, "r²SCAN": {"bonds_angstrom": {"N244": {"Hf115": 1.96, "Hf139": 2.01, "Hf135": 2.1}}, "largest_move_of_a_host_atom_angstrom": {"within 5 Å": 0.1, "beyond": 0.06}}}, "electrons": {"HSE06": {"oxide_edges_nearest_the_defect_in_the_clean_stack_eV": {"valence": -4.21, "conduction": 1.47}, "those_edges_as_the_layer_of_defects_shifts_them_eV": {"valence": -3.98, "conduction": 1.7}, "peaks_that_it_adds_in_that_gap": [{"eV": -3.42, "state": "filled", "states_on_the_near_atoms": 1.7, "mostly_on": ["N244"]}, {"eV": -2.99, "state": "filled", "states_on_the_near_atoms": 1.8, "mostly_on": ["N244"]}], "bader_electrons_gained_by_the_electrode": -0.26, "bader_charges": {"N244": -1.7, "Hf115": 2.65, "Hf139": 2.7, "Hf135": 2.71}, "their_changes_from_the_clean_stack": {"Hf115": -0.11, "Hf139": -0.07, "Hf135": -0.06}, "spin_on_the_near_atoms_muB": 0.0, "shift_of_the_oxide's_bands_eV_by_distance_from_that_interface": {"4 Å": 0.14, "8 Å": 0.24, "11 Å": 0.23, "14 Å": 0.15, "17 Å": 0.07}}, "LAK": {"oxide_edges_nearest_the_defect_in_the_clean_stack_eV": {"valence": -3.54, "conduction": 1.27}, "those_edges_as_the_layer_of_defects_shifts_them_eV": {"valence": -3.3, "conduction": 1.5}, "peaks_that_it_adds_in_that_gap": [{"eV": -2.85, "state": "filled", "states_on_the_near_atoms": 1.7, "mostly_on": ["N244"]}, {"eV": -2.44, "state": "filled", "states_on_the_near_atoms": 1.8, "mostly_on": ["N244"]}], "bader_electrons_gained_by_the_electrode": -0.25, "bader_charges": {"N244": -1.72, "Hf115": 2.67, "Hf139": 2.71, "Hf135": 2.73}, "their_changes_from_the_clean_stack": {"Hf115": -0.1, "Hf139": -0.07, "Hf135": -0.05}, "spin_on_the_near_atoms_muB": 0.0, "shift_of_the_oxide's_bands_eV_by_distance_from_that_interface": {"4 Å": 0.14, "8 Å": 0.24, "11 Å": 0.23, "14 Å": 0.15, "17 Å": 0.07}}, "r²SCAN": {"oxide_edges_nearest_the_defect_in_the_clean_stack_eV": {"valence": -3.46, "conduction": 1.12}, "those_edges_as_the_layer_of_defects_shifts_them_eV": {"valence": -3.24, "conduction": 1.35}, "peaks_that_it_adds_in_that_gap": [{"eV": -2.8, "state": "filled", "states_on_the_near_atoms": 1.6, "mostly_on": ["N244"]}, {"eV": -2.42, "state": "filled", "states_on_the_near_atoms": 1.8, "mostly_on": ["N244"]}], "bader_electrons_gained_by_the_electrode": -0.24, "bader_charges": {"N244": -1.66, "Hf115": 2.61, "Hf139": 2.65, "Hf135": 2.67}, "their_changes_from_the_clean_stack": {"Hf115": -0.11, "Hf139": -0.07, "Hf135": -0.05}, "spin_on_the_near_atoms_muB": 0.0, "shift_of_the_oxide's_bands_eV_by_distance_from_that_interface": {"4 Å": 0.13, "8 Å": 0.23, "11 Å": 0.22, "14 Å": 0.14, "17 Å": 0.07}}}, "run_times": ["search of the defect's forms with the learned potential PET-MAD (243 atoms): 195 s on 16 vCPUs (AMD EPYC).", "relaxation with r²SCAN (243 atoms): 127 s on 16 vCPUs (AMD EPYC).", "single point with r²SCAN, 4 runs (243 atoms): 264 to 1,133 s each on 32 vCPUs (AMD EPYC, AMD EPYC 9755).", "relaxation with r²SCAN, 3 runs (243 atoms): 721 to 1,435 s each on 32 vCPUs (AMD EPYC, AMD EPYC 9755, Intel Xeon).", "relaxations with a learned potential, and not DFT (243 atoms): 12 s on one shared H100.", "single point with HSE06, 2 runs (243 atoms): 216 to 222 s each on one H200.", "relaxation with HSE06 (243 atoms): 44 s on one H100.", "relaxation with HSE06 (243 atoms): 1,667 s on 60 vCPUs (AMD EPYC).", "run in the DFT code that needed a larger machine (243 atoms): 3,074 s on 60 vCPUs (AMD EPYC).", "single point with HSE06 (243 atoms): 263 s on one H100.", "single point with LAK, 2 runs (243 atoms): 887 to 2,550 s each on 32 vCPUs (AMD EPYC, AMD EPYC 9755)."]}